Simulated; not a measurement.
{"formula": "Zr4FeRh", "space_group": "P4/mcc", "property": "magnetic moments under pressure", "method": {"name": "r²SCAN, from cells of slightly less and more volume with the shape and atoms relaxed, at 0 K", "program": "dft", "known_error": "In our tests of r²SCAN on three strongly magnetic metals, the net moment's fall with pressure was within 12% of the measured one in two of them, but three times too small in YFe₂, and in 29 crystals whose d ln m/d ln V was 1 or more, another meta-GGA found no magnetic order in half, and typically differed by a factor of two in the rest."}, "notes": ["The remaining notes are on the crystal's structure and ground state.", "r²SCAN puts the magnetic metals Cr, Fe and Co too low in energy beside many of their compounds, so one that has been made can seem unstable, most of all where that element is among its competing phases.", "r²SCAN can give a metal moments that are too large, or that the real one lacks, and can choose the wrong order."], "structure": {"cell": {"a": 6.388, "c": 5.731}, "sites": [["Zr", "8m", 0.1687, 0.3189, 0], ["Fe", "2a", 0, 0, 0.25], ["Rh", "2c", 0.5, 0.5, 0.25]], "relaxed_in": "r²SCAN", "starting_structure": "a calculated one from the Alexandria database"}, "values": {"log_moment_slope_with_log_volume": 3.88, "hydrostatic_bulk_modulus_GPa": 119}, "ground_state": {"method": "r²SCAN", "program": "dft", "energy_above_hull_meV_per_atom": 53, "magnetic_order": "antiferromagnetic"}, "notes_on_the_results": {"notes": ["With 2% less and more volume (steps of 0.02 in ln V), and the shape and atoms relaxed, in the same magnetic order, the pressure changes by +2.46 and −2.28 GPa, which is a bulk modulus of 119 GPa. Each 1% of volume changes a by 0.32% and c by 0.36%.", "The integral of the spin density's size, which is 0.37 μB per atom, changes by −7.76% when squeezed and by +7.77% when stretched, so d ln m/d ln V is 3.88."]}, "run_times": {"this_property": ["r²SCAN relaxation in a fixed cell, 7 runs (24 atoms, 192 k-points, spin-polarised): from 81 s (1 step) to 4.7 min (4 steps) on 16 vCPUs (AMD EPYC), summing to 15 min."]}}